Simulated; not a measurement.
{"step": "Al(acac)I* → Al(acac)* + I*", "abbreviations": {"acac": "acetylacetonate, C5H7O2"}, "face": "Al₃Sc(111)", "about": "Part of a network of reactions for the thermal atomic layer deposition of Al3Sc on itself. The slab was cut from the crystal at rev-vdW-DF2's lattice (a = 4.094 Å), and is 7.3 Å thick, with its lowest 50% of atoms held and Al and Sc outermost. In rev-vdW-DF2 it had the lowest surface energy of 9 endings of 5 low-index faces that aren't polar, each in its smallest cell, at chemical potentials midway between those of the film's equilibria with its two neighbouring solids. In rev-vdW-DF2's tests of this slab with Cl, CO and an adatom, a finer k-mesh than the energies' moved an energy of adsorption by up to 0.03 eV (2.3%), a wider cell (where the site was the same) by 0.04 eV (2.8%), and more held layers by 0.11 eV (7.6%), where the percentages are of those energies' mean size.", "method": "Plane-wave PAW DFT in our DFT code. rev-vdW-DF2 made the structures and vibrations, from starts that learned potentials proposed, and r²SCAN+rVV10, optB88-vdW and RPBE are single points on those structures. optB88-vdW is close kin to rev-vdW-DF2, so their agreement shows little, and RPBE has no dispersion, so it binds large fragments too weakly. A star marks what is adsorbed. Each fragment is alone in its cell on a clean face, where a film that grows is crowded and rough. Energies are electronic, with no zero-point energy unless they say so. The slab is Al48Sc16, with its lowest 32 atoms held, in a cell of 1.16 nm² by 27.5 Å, with a dipole correction. Its k-mesh is 2×2 shifted for structures and 3×3 shifted for energies, which are extrapolated from a Gaussian smearing of 0.2 eV. Each energy had a search for lower electronic states. rev-vdW-DF2's also tested for a magnet, and the other methods have spin only where it found one. Wavenumbers are with the slab held still, so by the reduced mass the stretch of a bond to one of its atoms is too low, by up to about half where that atom is much the lighter. Reactants and products are each at their lowest found, and apart, from runs that aren't among those timed here. Atoms count as bonded within 1.22 times the sum of their covalent radii plus 0.1 Å, and hollows of different stacking aren't told apart.", "search": "The learned potential PET-MAD began 18 scans and 40 guesses with the bonds half made, and refined the lowest, which it also tried at 24 other places. Another learned potential climbed from 32 copies of the lowest tops. DFT tried 3 of the lowest paths, and a lower one may exist. Moves between sites and conformers are taken to be faster than the step. One calculator jumped between all these structures, which is the likely cause of any warning on its trajectory's energy.", "known_errors": ["Against 15 barriers of small molecules on Ru, Rh, Ir and NiAl, derived from measurements (three are those of functionals that match molecular beams, one of them RPBE), the mean absolute error was 0.41 eV (46% of the mean size) in rev-vdW-DF2, 0.50 (55%) in r²SCAN+rVV10, 0.35 (39%) in optB88-vdW and 0.16 (18%) in RPBE. On average rev-vdW-DF2 put the 7 from the gas 0.56 eV (77%) too low, the 5 splittings on the surface 0.29 eV (31%) too low and the 3 recombinations 0.28 eV (22%) too high. In rev-vdW-DF2, 29 differences between them of over 0.2 eV (0.87 on average) were 58% off, and 86% had the right sign. So rev-vdW-DF2 missed our pass mark (0.2 eV and 25%, with differences under 50% off and 85% right in sign). RPBE met it. Trends between faces are barely tested. No measured case had a halogen, a precursor or a large ligand, or was on Mo or a silicide.", "In all 26 whole reactions that were checked against tabulated enthalpies (of metal halides, carbonyls and RuO₄), all four methods put the way from the gaseous precursor to the film too far uphill, by a mean 1.6 to 1.9 eV a molecule (47% to 57% of the mean size). Their spread doesn't show this error, and how it's shared among the steps is unknown.", "A random 162 steps were searched again on PET-MAD alone, about three times as hard and from another seed. In rev-vdW-DF2 its top was over 0.1 eV lower (about 14% of a typical barrier) in 24, and that much higher in 11. Only 10 of the lower ones were converged saddles that lead to the products, and those were at most 0.5 eV lower.", "As a test of the program alone, VASP made r²SCAN+rVV10 single points on the same structures for 1099 steps of smaller fragments without spin. Its barriers differed from our DFT code's by a mean 0.004 eV (0.6% of their mean size), and by at most 0.03."], "outcome": "The top is a saddle that was converged on DFT's forces, with a negative curvature along its mode. DFT relaxations from its two sides gave the structures before and after it. Those could stop at 0.05 eV/Å, so either may be a shelf and no true minimum.", "top_above_the_reactants_eV": {"rev-vdW-DF2": 0.32, "r²SCAN+rVV10": 0.37, "optB88-vdW": 0.39, "RPBE": -0.31, "range": "0.70 eV, 201% of their mean size (0.07 eV without RPBE)"}, "reaction_energy_eV": {"rev-vdW-DF2": 0.14, "r²SCAN+rVV10": 0.17, "optB88-vdW": 0.25, "RPBE": -0.57, "range": "0.82 eV, 290% of their mean size (0.11 eV without RPBE)", "signs": "differ, but only by RPBE's"}, "rates": {"about": "By transition-state theory, at kT/h over the highest in free energy of the top and the two sides, with no tunnelling, diffusion or count of equivalent paths. Where two fragments meet, a constant is per site, and is to be multiplied by both coverages. The adsorbate's atoms vibrate harmonically on a rigid slab, with imaginary modes and those under 50 cm⁻¹ raised to that, which understates the entropy of what is loosely bound.", "°C": [200, 300, 400], "forward": {"rev-vdW-DF2_zero_point_change_to_the_top_eV": 0.02, "rev-vdW-DF2_prefactor_over_the_top_at_300_°C_per_s": "5.2e+13", "log10_rate_constant_per_s": {"rev-vdW-DF2": [10.1, 10.8, 11.2], "r²SCAN+rVV10": [9.5, 10.3, 10.8], "optB88-vdW": [9.3, 10.1, 10.7], "RPBE": [13.0, 13.1, 13.1], "range": [3.7, 3.0, 2.4], "range_without_RPBE": [0.8, 0.7, 0.5]}}, "backward": {"rev-vdW-DF2_zero_point_change_to_the_top_eV": 0.0, "rev-vdW-DF2_prefactor_over_the_top_at_300_°C_per_s": "1.6e+12", "log10_rate_constant_per_s": {"rev-vdW-DF2": [10.3, 10.7, 10.9], "r²SCAN+rVV10": [10.0, 10.4, 10.7], "optB88-vdW": [10.6, 10.9, 11.1], "RPBE": [5.6, 6.7, 7.5], "range": [5.0, 4.2, 3.6], "range_without_RPBE": [0.6, 0.5, 0.4]}}}, "in_rev-vdW-DF2": {"apart": {"Al(acac)I*": "Al to 2 Al and 1 Sc; O to 1 Al and 1 Sc; O to 2 Al and 1 Sc; I to 1 Sc", "Al(acac)*": "Al to 2 Al and 1 Sc; O to 1 Sc", "I*": "I to 2 Al and 1 Sc"}, "along_the_path": {"before": {"eV_against_the_top_on_the_structures_mesh": -0.02, "parting_Al1–I16_Å": 2.83, "bonded": "Al to 2 Al and 1 Sc; O to 1 Sc; I to 1 Sc"}, "top": {"eV_against_the_top_on_the_structures_mesh": 0.0, "parting_Al1–I16_Å": 3.14, "bonded": "Al to 2 Al and 1 Sc; O to 1 Sc; I to 1 Al and 1 Sc"}, "after": {"eV_against_the_top_on_the_structures_mesh": -0.05, "parting_Al1–I16_Å": 3.86, "bonded": "Al to 2 Al and 1 Sc; O to 1 Sc; I to 1 Al and 1 Sc"}}, "at_the_top": {"bonds_to_the_slab_Å": {"Al1–Al(s)": [2.58, 2.61], "Al1–Sc(s)": [2.94], "O15–Sc(s)": [2.32], "I16–Sc(s)": [3.01], "I16–Al(s)": [3.23]}, "own_bonds_Å": {"C2–C6": 1.49, "Al1–O7": 1.79, "C6–O7": 1.31, "C6–C8": 1.4, "C8–C10": 1.4, "C10–C11": 1.48, "Al1–O15": 1.87, "C10–O15": 1.32, "Al1–I16": 3.14}, "bader_charge_e": -0.73, "bader_charges_e": {"Al1": 1.03, "C2": 0.03, "C6": 0.69, "O7": -1.33, "C8": -0.03, "C10": 0.65, "C11": 0.01, "O15": -1.36, "I16": -0.63}, "work_function_eV": {"clean": 4.43, "with_it": 3.37}, "d_band_centre_of_the_bonded_atoms_when_clean_eV": 1.95, "largest_move_of_a_slab_atom_Å": 0.28, "wavenumbers_cm-1": "19i 36 38 48 57 75 105 119 126 129 158 173 190 208 269 324 378 420 499 508 608 621 680 791 923 939 993 1001 1009 1010 1169 1280 1322 1347 1352 1384 1395 1415 1419 1459 1524 2878 2920 2944 2996 3046 3055 3120", "structure_Å": "Al1 0.00 0.00 1.90; C2 0.09 -0.85 5.91; H3 0.14 -1.95 5.83; H4 1.13 -0.50 6.06; H5 -0.52 -0.57 6.77; C6 -0.43 -0.28 4.63; O7 0.25 -0.63 3.56; C8 -1.56 0.54 4.61; H9 -2.05 0.76 5.56; C10 -2.14 1.09 3.45; C11 -3.39 1.89 3.48; H12 -3.75 2.05 4.51; H13 -4.17 1.37 2.89; H14 -3.23 2.86 2.98; O15 -1.60 0.90 2.27; I16 2.49 1.80 2.55; Sc(s) -1.98 1.03 -0.02; Al(s) 0.88 1.05 -0.29; Al(s) -0.61 -1.60 -0.08; Sc(s) 3.76 1.05 -0.07; Al(s) 2.34 3.65 -0.08"}}, "notes": ["In RPBE the top lies below the reactants or the products, so the barrier is only the rise to the higher of those."], "run_times": ["a search for a fragment's poses with the learned potential PET-MAD (80 atoms): 1,108 s on 16 vCPUs (Intel Xeon).", "a search for a step's saddles with the learned potential PET-MAD (80 atoms): 909 s on 16 vCPUs (AMD EPYC).", "rev-vdW-DF2 search for a saddle and its ends in our DFT code, with the learned potential PET-MAD choosing the steps, 2 runs (80 atoms): 332 to 2,074 s each on 16 vCPUs (Intel Xeon).", "rev-vdW-DF2 relaxation of a slab in our DFT code (64 atoms): 17 s on 16 vCPUs (AMD EPYC).", "rev-vdW-DF2 single point on a slab in our DFT code, with a search for lower electronic states, 3 runs (64 to 80 atoms): 16 to 178 s each on 16 vCPUs (AMD EPYC).", "r²SCAN+rVV10 single point on a slab in our DFT code, with a search for lower electronic states, 2 runs (64 to 80 atoms): 87 to 194 s each on 16 vCPUs (AMD EPYC, Intel Xeon).", "optB88-vdW single point on a slab in our DFT code, with a search for lower electronic states, 2 runs (64 to 80 atoms): 23 to 37 s each on 16 vCPUs (AMD EPYC).", "RPBE single point on a slab in our DFT code, with a search for lower electronic states, 2 runs (64 to 80 atoms): 19 to 53 s each on 16 vCPUs (AMD EPYC, Intel Xeon).", "searches for saddles and their ends with a learned potential, and not DFT (80 atoms): 23 s on one shared H100.", "rev-vdW-DF2 force constants of an adsorbate by finite differences in our DFT code, 3 runs (80 atoms): 350 to 1,102 s each on 16 vCPUs (AMD EPYC, Intel Xeon)."]}